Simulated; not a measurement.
{"formula": "Rh3In2S2", "space_group": "R-3m", "property": "electric field gradients and quadrupole couplings", "method": {"name": "r²SCAN", "program": "dft", "known_error": "In our tests on 74 crystals, 83 quadrupole couplings of various elements lay typically 10% from the measured ones, and within 25% four times in five, though small ones can be far off."}, "notes": ["The gradients are for atoms at rest. Vzz is the tensor's principal value of largest size. A coupling is the size of eQVzz/h, for the isotope's tabulated quadrupole moment Q (Stone, IAEA, INDC(NDS)-0833, 2021). A site's number counts its element's sites in the structure's order.", "Spin–orbit coupling is left out, which can move the gradients at and beside In. In our tests it moved some heavy elements' by next to nothing, and Bi's in Bi₂Se₃ by over half."], "caution": "Some of these results are doubtful; see the notes after them.", "structure": {"cell": {"a": 5.632, "c": 13.608}, "sites": [["Rh", "9d", 0.5, 0, 0.5], ["In", "3a", 0, 0, 0], ["In", "3b", 0, 0, 0.5], ["S", "6c", 0, 0, 0.2851]], "relaxed_in": "r²SCAN", "starting_structure": "a calculated one from the Materials Project"}, "values": {"sites": {"Rh": {"Vzz_1e21_V_per_m2": -0.89, "asymmetry": 0.7}, "In1": {"Vzz_1e21_V_per_m2": -25.6, "asymmetry": 0.0, "Vzz_axis": "along c", "isotope": "115In", "quadrupole_coupling_size_MHz": 479, "highest_NQR_line_MHz": 79.8}, "In2": {"Vzz_1e21_V_per_m2": 20.7, "asymmetry": 0.0, "Vzz_axis": "along c (towards a neighbouring S)", "isotope": "115In", "quadrupole_coupling_size_MHz": 386, "highest_NQR_line_MHz": 64.4}, "S": {"Vzz_1e21_V_per_m2": -3.9, "asymmetry": 0.0, "isotope": "33S", "quadrupole_coupling_size_MHz": 6.54, "highest_NQR_line_MHz": 3.27}}}, "ground_state": {"method": "r²SCAN", "program": "dft", "energy_above_hull_meV_per_atom": 0, "magnetic_order": "none"}, "notes_on_the_results": {"notes": ["By Löwdin's projections, In1's p orbital along the axis of Vzz holds 0.80 electrons, and the two across it 0.48 each on average; In2's p orbital along the axis of Vzz holds 0.45 electrons, and the two across it 0.67 each on average. These counts move charge from anions to cations, so they compare only between sites with like neighbours, and to about 0.03 electron. They can explain a change of tens of percent in a gradient, but no smaller one.", "At Rh and S, a coarser mesh of k-points may change the gradient by up to a quarter, or by 0.04 × 10²¹ V/m² where it is small."]}, "run_times": {"this_property": ["r²SCAN single point with electric field gradients (7 atoms, 15×15×15 k-mesh): 16 s on 16 vCPUs (AMD EPYC).", "r²SCAN single point with electric field gradients (7 atoms, 12×12×12 k-mesh): 11 s on 4 vCPUs (AMD EPYC).", "r²SCAN single point (7 atoms, 9×9×9 k-mesh): 16 s on 4 vCPUs (Intel Xeon).", "Together these used 6.1 vCPU-minutes."]}}